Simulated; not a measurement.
{"formula": "UPt", "space_group": "Cmcm", "property": "plasma frequency and Fermi velocity", "method": {"name": "r²SCAN", "program": "The DFT code and BoltzTraP2 26.3.1", "known_error": "In our tests on 28 metals, its plasma frequencies missed the measured ones by 13% in the median and were mostly too high, most of all in the magnets Fe and FeSn, at 1.7 and 2.6 times the measured."}, "notes": ["BoltzTraP2 interpolated the bands from 1315 irreducible k-points. The sums over the Fermi surface are at 300 K, without spin–orbit coupling. The plasma frequency is Drude's, unscreened. All electrons are taken to have one mean free path λ, which isn't calculated. Correlations that make electrons heavier are left out.", "In reality an actinide's 5f bands are much changed by spin–orbit coupling and by correlation, which are left out, so these figures are only a rough guide wherever those bands reach the Fermi level.", "These are the figures of the magnetic order that is given, and can change much with that order.", "The remaining notes are on the crystal's structure and ground state.", "A partly filled 5f shell has several states in r²SCAN, and a calculation can end in one that is up to 0.1 eV per atom above the lowest, with another gap and another ranking of the magnetic orders. In our tests, r²SCAN's volumes for metals with moments on uranium ran from 4% too small to 7% too large.", "DFT can miss strong correlation in the 5f bands of uranium, so the real states at the Fermi level may be quite different.", "r²SCAN can give a metal moments that are too large, or that the real one lacks, and can choose the wrong order."], "caution": "The crystal's structure or ground state is in some doubt; see the notes after the results.", "structure": {"cell": {"a": 3.943, "b": 10.726, "c": 4.332}, "sites": [["U", "4c", 0, 0.1338, 0.25], ["Pt", "4c", 0, 0.4037, 0.25]], "relaxed_in": "r²SCAN", "starting_structure": "a calculated one from the Materials Project"}, "values": {"plasma_frequency_eV": 3.25, "rms_fermi_velocity_1e5_m_per_s": 2.91, "resistivity_times_mean_free_path_1e-16_ohm_m2": 15.1, "lowest_plasma_frequency_eV": 2.38, "highest_plasma_frequency_eV": 3.91, "resistivity_times_mean_free_path_along_best_axis_1e-16_ohm_m2": 10.7, "resistivity_times_mean_free_path_along_worst_axis_1e-16_ohm_m2": 24.0}, "ground_state": {"method": "r²SCAN", "program": "dft", "energy_above_hull_meV_per_atom": 0, "magnetic_order": "antiferromagnetic"}, "notes_on_the_results": {"notes": ["The plasma frequency is 3.91 eV along c, 3.27 along a and 2.38 along b, with a root mean square of 3.25. On their own k-mesh, these sums have 1.09 states per eV and atom at the Fermi level.", "The resistivity times λ is 10.7 × 10⁻¹⁶ Ω m² along c, 15.7 along a and 24.0 along b, with a harmonic mean of 15.1.", "The remaining notes are on the crystal's structure and ground state.", "Learned potentials relaxed some other structures of this formula and put them higher, and DFT didn't calculate them, so one may still be lower.", "The ground state's moments on uranium are the spins alone, without the orbital moments that spin–orbit coupling brings. The real moments on uranium, and their order, may be quite different, and in many such metals they vanish."]}, "run_times": {"this_property": ["r²SCAN single point with band energies, 9 runs (8 atoms, 1,536 k-points, spin-polarised): from 90 s (bands at 480 k-points) to 2.5 min (bands at 438 k-points) on 16 vCPUs (AMD EPYC), summing to 18 min.", "BoltzTraP2, band interpolation and Boltzmann transport, 4 runs (8 atoms, 24 bands): from 5 s (82 irreducible k-points) to 14 s (1,315 irreducible k-points) on 4 vCPUs (Intel Xeon), summing to 33 s.", "Together these used 4.7 vCPU-hours."]}}